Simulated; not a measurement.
{"formula": "KHoS2", "space_group": "R-3m", "property": "infrared spectrum", "method": {"name": "r²SCAN+rVV10, from the harmonic vibrations at Γ and the Born charges, with the response to a field in r²SCAN", "program": "our DFT code", "known_error": "In our tests of r²SCAN on 200 measured infrared and Raman lines of 41 crystals, half of the frequencies were within 1.6% and nine in ten within 7%, soft ones worst, but no intensity was compared with a measurement; none of those tests used our PAW files with 4f in the core."}, "notes": ["By symmetry, the optical modes are A1g + Eg, seen in Raman spectra alone; and 2A2u + 2Eu, seen in infrared spectra alone.", "Only a few kinds of bond are examined in naming a mode's motion, so it may also stretch others.", "The lines are at their harmonic, transverse frequencies. Stability away from Γ wasn't calculated. Intensities are areas, averaged over directions and for a mole of the formula as it's written. A relative one has the largest as 100, and is null where symmetry forbids the line. Brackets give the direction of the field that is absorbed. Only the main shares of the kinetic energy are given.", "The remaining notes are on the crystal's structure and ground state.", "Ho is calculated as trivalent, with its 4f electrons held in the core, so their moment and levels are left out. Its PAW file is pslibrary's, regenerated with an added f projector that was set by agreement with VASP.", "The gap in r²SCAN+rVV10 is usually too narrow, but the 4f levels that are left out, above all Pr's and Tb's, can really lie inside a wide gap, and make the real one narrower still."], "caution": "The crystal's structure or ground state is in some doubt; see the notes after the results.", "values": {"infrared_active_lines": 4, "strongest_line_cm-1": 187, "its_intensity_km_per_mol": 1081, "total_intensity_km_per_mol": 1379, "highest_polar_longitudinal_frequency_cm-1": 305, "lines": [{"frequency_cm-1": 105, "symmetry": "Eu (⊥ c)", "relative_intensity": 1, "raman_active": false, "kinetic_energy": "K 76%, Ho 23%"}, {"frequency_cm-1": 172, "symmetry": "A2u (∥ c)", "relative_intensity": 8, "raman_active": false, "kinetic_energy": "K 85%"}, {"frequency_cm-1": 187, "symmetry": "Eu (⊥ c)", "relative_intensity": 100, "raman_active": false, "kinetic_energy": "S 75%, Ho 15%", "motion": "stretches Ho–S"}, {"frequency_cm-1": 222, "symmetry": "Eg", "relative_intensity": null, "raman_active": true, "kinetic_energy": "S 100%", "motion": "stretches Ho–S"}, {"frequency_cm-1": 246, "symmetry": "A2u (∥ c)", "relative_intensity": 19, "raman_active": false, "kinetic_energy": "S 72%, Ho 28%", "motion": "stretches Ho–S"}, {"frequency_cm-1": 283, "symmetry": "A1g", "relative_intensity": null, "raman_active": true, "kinetic_energy": "S 100%"}]}, "structure": {"cell": {"a": 3.996, "c": 21.785}, "sites": [["K", "3a", 0, 0, 0], ["Ho", "3b", 0, 0, 0.5], ["S", "6c", 0, 0, 0.2344]], "relaxed_in": "r²SCAN+rVV10", "starting_structure": "a measured one from the Crystallography Open Database"}, "ground_state": {"method": "r²SCAN+rVV10", "program": "our DFT code", "energy_above_hull_meV_per_atom": 0, "magnetic_order_without_4f_moments": "none"}, "notes_on_the_results": {"notes": ["The Born charges, as means over directions and each element's atoms, are 1.23 for K, 3.45 for Ho and −2.34 for S. A line's dipole needn't follow from the mean Born charges, since their principal values run from 1.00 to 1.68 for K, from 1.91 to 4.23 for Ho and from −2.61 to −1.79 for S.", "The remaining notes are on the crystal's structure and ground state.", "Learned potentials relaxed some other structures of this formula and put them higher, and DFT didn't calculate them, so one may still be lower."]}, "run_times": {"this_property": ["Our DFT code, r²SCAN+rVV10 finite-difference Γ-point phonons with their ground state (4 atoms, 108 k-points): 3.1 min on 4 vCPUs (AMD EPYC).", "Our DFT code, r²SCAN DFPT permittivity and Born charges with their ground state (4 atoms, 108 k-points, 256-point k-mesh for the field's response in a reduced basis, 400-point k-mesh for the sum of the electric susceptibility): 77 s on 4 vCPUs (AMD EPYC).", "Together these used 18 vCPU-minutes."]}}